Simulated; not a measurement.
{"formula": "Ti2PdPtCu2Al2", "space_group": "P-4m2", "property": "electric field gradients and quadrupole couplings", "method": {"name": "r²SCAN", "program": "our DFT code", "known_error": "These runs use's own PAW data, which differ from the ground state's."}, "notes": ["The gradients are for atoms at rest. Vzz is the tensor's principal value of largest size. A coupling is the size of eQVzz/h, for the isotope's tabulated quadrupole moment Q (Stone, IAEA, INDC(NDS)-0833, 2021). A site's number counts its element's sites in the structure's order.", "Spin–orbit coupling is left out, which can move the gradients at and beside Pt. In our tests it moved some heavy elements' by next to nothing, and Bi's in Bi₂Se₃ by over half.", "We haven't compared a gradient at Pt with measurement, so the known error doesn't cover it."], "caution": "Some of these results are doubtful; see the notes after them.", "structure": {"cell": {"a": 4.321, "c": 6.109}, "sites": [["Ti", "2g", 0, 0.5, 0.2511], ["Pd", "1a", 0, 0, 0], ["Pt", "1c", 0.5, 0.5, 0.5], ["Cu", "1b", 0.5, 0.5, 0], ["Cu", "1d", 0, 0, 0.5], ["Al", "2g", 0, 0.5, 0.7521]], "relaxed_in": "r²SCAN", "starting_structure": "a calculated one from the Open Quantum Materials Database"}, "values": {"sites": {"Ti": {"Vzz_1e21_V_per_m2": 0.82, "asymmetry": 0.98, "isotope": "49Ti", "quadrupole_coupling_size_MHz": 4.89, "highest_NQR_line_MHz": 0.94}, "Pd": {"Vzz_1e21_V_per_m2": 0.11, "asymmetry": 0.0, "isotope": "105Pd", "quadrupole_coupling_size_MHz": 1.74, "highest_NQR_line_MHz": 0.523}, "Pt": {"Vzz_1e21_V_per_m2": -0.79, "asymmetry": 0.0, "Vzz_axis": "along c"}, "Cu1": {"Vzz_1e21_V_per_m2": 0.13, "asymmetry": 0.0, "isotope": "63Cu", "quadrupole_coupling_size_MHz": 0.717, "highest_NQR_line_MHz": 0.358}, "Cu2": {"Vzz_1e21_V_per_m2": -0.26, "asymmetry": 0.0, "isotope": "63Cu", "quadrupole_coupling_size_MHz": 1.36, "highest_NQR_line_MHz": 0.681}, "Al": {"Vzz_1e21_V_per_m2": 0.04}}}, "ground_state": {"method": "r²SCAN", "program": "our DFT code", "energy_above_hull_meV_per_atom": 3, "magnetic_order": "none"}, "notes_on_the_results": {"notes": ["By Löwdin's projections in our DFT code, Pt's d orbitals hold 8.95 electrons, and dxy + dx²−y² − (dxz + dyz)/2 − dz² is 0.00, with z along the axis of Vzz. These counts move charge from anions to cations, so they compare only between sites with like neighbours, and to about 0.03 electron. A positive imbalance makes Vzz more positive, but uneven p orbitals, which aren't counted, often outweigh it.", "The gradient at Pd and Pt is what is left of large parts that cancel. In our repeats of gradients over 0.3 × 10²¹ V/m² that passed our other checks, our DFT code's and VASP's sizes differed by over a quarter at 3 of 36 sites of Pd.", "At Ti, Pd, Cu1, Cu2 and Al, a coarser mesh of k-points may change the gradient by up to a quarter, or by 0.04 × 10²¹ V/m² where it is small.", "At Al the asymmetry comes out as 0.03, and 27Al's coupling and highest NQR line as 0.132 and 0.04 MHz. Only Vzz is given as a value, and it shows only that the gradient is near zero, since in a metal so small a one may be mostly the k-mesh's noise.", "Where the asymmetry is near 1, Vzz's sign and axis say little."]}, "run_times": {"this_property": ["Our DFT code, r²SCAN single point with electric field gradients (8 atoms, 3,528 k-points): 70 s on 4 vCPUs (Intel Xeon).", "Our DFT code, r²SCAN single point with electric field gradients on a coarser k-mesh as a check (8 atoms, 1,694 k-points): 39 s on 4 vCPUs (Intel Xeon).", "Our DFT code, r²SCAN single point (8 atoms, 768 k-points): 37 s on 4 vCPUs (AMD EPYC).", "Together these used 9.7 vCPU-minutes."]}}